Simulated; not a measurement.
{"formula": "Cs8Bi2Te", "space_group": "Immm", "property": "spin–orbit splittings at the band edges", "method": {"name": "r²SCAN with spin–orbit coupling", "program": "dft", "known_error": "In our tests on 11 semiconductors with no atom heavier than tellurium, r²SCAN's split-off energies were typically 5% under the measured ones (in Carrier and Wei, arXiv:cond-mat/0403409), while its gaps are usually too narrow, and its spin splittings have had only one test against measurement (Sakano et al., arXiv:1205.3005)."}, "notes": ["The bands, and so the gap, were made self-consistent with spin–orbit coupling, with no atom moved.", "The crystal has an inversion, which with time reversal keeps every level twofold, so no band's spins are split.", "Coordinates of k are in the reciprocal axes of the conventional cell.", "The remaining notes are on the crystal's structure and ground state.", "The ground state's two gaps alone don't show whether spin–orbit coupling has inverted the bands.", "Without spin–orbit coupling, the gap in r²SCAN+rVV10 of a compound of Pb, Bi or Po can be far wider than the real one, as it is in PbTe and Bi₂Te₃.", "With spin–orbit coupling a gap in r²SCAN+rVV10 is usually too narrow, unless the bands are inverted, so it needn't be nearer the real one than the gap without."], "caution": "Some of these results are doubtful; see the notes after them.", "structure": {"cell": {"a": 6.407, "b": 9.148, "c": 19.274}, "sites": [["Cs", "4g", 0, 0.2711, 0], ["Cs", "4i", 0, 0, 0.1797], ["Cs", "8l", 0, 0.2353, 0.3493], ["Bi", "4j", 0.5, 0, 0.319], ["Te", "2b", 0, 0.5, 0.5]], "relaxed_in": "r²SCAN+rVV10", "starting_structure": "a calculated one from the Alexandria database"}, "values": {"r²SCAN_gap_without_the_coupling_eV": 0.69, "r²SCAN_gap_with_the_coupling_eV": 0.42, "valence_top_at": "near k = (0.4, 0, 0.98)", "conduction_bottom_at": "Γ", "valence_spin_splitting_meV": 0, "valence_spin_splitting_coefficient_α_eV_Å": 0, "conduction_spin_splitting_meV": 0, "conduction_spin_splitting_coefficient_α_eV_Å": 0}, "ground_state": {"method": "r²SCAN+rVV10", "program": "dft", "energy_above_hull_meV_per_atom": 5, "magnetic_order": "none"}, "notes_on_the_results": {"notes": ["In so narrow a gap the coupling may have inverted the bands, which this calculation doesn't check.", "Without the coupling, neither edge is a threefold level that lies clear of the other bands, so no split-off energy is given."]}, "run_times": {"this_property": ["r²SCAN single point, 2 runs (11 atoms): 5 s (16 k-points) and 10 s (64 k-points) on 4 vCPUs (AMD EPYC).", "r²SCAN single point with band energies (11 atoms, 48 k-points, bands at 42 k-points): 10 s on 16 vCPUs (AMD EPYC).", "r²SCAN single point with band energies, 2 runs (11 atoms, 48 k-points): 13 s (bands at 17 k-points) and 23 s (bands at 10 k-points) on 4 vCPUs.", "r²SCAN+SOC single point with band energies (11 atoms, 24 k-points, with a search for the band edges over many further k-points): 29 s on 16 vCPUs (Intel Xeon).", "Together these used 14 vCPU-minutes."]}}